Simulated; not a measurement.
{"formula": "AgCl", "space_group": "Fm-3m", "property": "the band gap in LAK, TASK, mTASK or HLE17, semilocal stand-ins for a hybrid", "method": {"name": "a meta-GGA made for gaps, starting from the crystal as relaxed in r²SCAN", "program": "VASP 6.6.1", "settings": {"functional": "HLE17"}, "run_in": "HLE17", "in_general": "Each meta-GGA is self-consistent on the ground state's structure and magnetic order, without spin–orbit coupling. In our tests against measured gaps, mean errors for s–p semiconductors and wide-gap insulators were: TASK +0.1 and −0.5 eV, mTASK +0.4 and +0.5, LAK −0.2 and −2.4, HLE17 −0.3 and −1.7, and r²SCAN −0.6 and −2.5. All were low for oxides with empty d shells, and TASK averaged −0.7 in oxides and fluorides. VASP gives the levels, and our own scripts find the band edges. Any check in GPAW calls Libxc through a wrapper of our own for LAK and HLE17, and makes some of its PAW files afresh.", "caveats": ["HLE17's authors scaled its exchange and correlation empirically, partly to match semiconductors' measured band gaps, and this crystal may have been among those used."]}, "structure": {"cell": {"a": 5.545}, "sites": [["Ag", "4a", 0, 0, 0], ["Cl", "4b", 0.5, 0.5, 0.5]], "relaxed_in": "r²SCAN", "starting_structure": "a measured one from the Crystallography Open Database"}, "values": {"band_gap_in_HLE17_in_eV": 2.62, "excess_of_the_least_direct_gap_over_the_band_gap_in_HLE17_in_eV": 1.74}, "notes_on_the_results": {"notes": ["Band gap in HLE17, by VASP, on the structure that r²SCAN gave: 2.62 eV, indirect, from L to Γ. The least direct gap is 4.36 eV, at a point near k = (0.1, 0.09, 0.01). Here k is in the reciprocal axes of the conventional cell.", "Band gap in r²SCAN itself, by our DFT code in the ground state: 1.48 eV, indirect, from L to Γ."]}, "run_times": {"this_calculation": ["VASP, HLE17 ground state and band-edge search (2 atoms, 6×6×6 k-mesh): 56 s on 16 vCPUs (AMD EPYC)."]}}